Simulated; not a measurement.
{"formula": "ZrCrMn", "space_group": "Imma", "property": "relaxed structure and formation energy", "method": {"name": "r²SCAN", "program": "dft", "known_error": "On magnetic metals in our tests, it missed measured formation enthalpies by 0.08 eV per atom and volumes by 2% on average. Its competing phases and elements may have used any of our builds. Put on one zero, their energies agreed within 0.13 meV per atom in nine of ten, but about one magnetic run in fifty ended in another state."}, "notes": ["A learned potential took the relaxation's first steps, and DFT finished it. No distortion of lower symmetry was looked for, except any that an order of spins or orbitals brings, so the crystal may be unstable against one.", "The hull is built from a list of measured and predicted phases of these elements, in the same method. Most of those were relaxed by a learned potential and then loosely by DFT, which in a few left the potential's cell as it was.", "In our tests the cohesive energies of 22 transition metals missed by 0.4 eV per atom on average, and a compound carries its elements' errors in proportion.", "The states at the Fermi level are averaged over about 0.1 eV.", "r²SCAN puts the magnetic metals Cr, Fe and Co too low in energy beside many of their compounds, so one that has been made can seem unstable, most of all where that element is among its competing phases. In our tests, the formation energies of CoSb, Co₂P, Zr₂Co, HfCo₂, FeGe, FeSi and Cr₃Si lay about 0.1 to 0.2 eV per atom above measured ones, but those of Pt's alloys with Cr or Fe (CrPt₃, FePt, FePt₃ and Fe₃Pt) lay about as far below.", "r²SCAN can give a metal moments that are too large, or that the real one lacks, and can choose the wrong order.", "r²SCAN's large moments on Cr or Mn made several metals' volumes over 5% too large in our tests."], "structure": {"cell": {"a": 5.367, "b": 5.243, "c": 7.054}, "sites": [["Zr", "4e", 0, 0.25, 0.6254], ["Cr", "4c", 0.25, 0.25, 0.25], ["Mn", "4a", 0, 0, 0]], "relaxed_in": "r²SCAN", "before_relaxation": {"source": "a calculated one from the Alexandria database", "space_group": "Imma", "cell": {"a": 4.934, "b": 5.154, "c": 7.019}, "sites": [["Zr", "4e", 0, 0.25, 0.6247], ["Cr", "4c", 0.25, 0.25, 0.25], ["Mn", "4a", 0, 0, 0]]}}, "values": {"formation_energy_eV_per_atom": -0.038, "energy_above_hull_meV_per_atom": 48, "cohesive_energy_eV_per_atom": 4.17, "band_gap_eV": 0.0, "states_at_fermi_level_per_eV_per_atom": 0.86, "unenhanced_sommerfeld_coefficient_mJ_per_K2_per_mol_of_atoms": 2.03, "density_g_per_cm3": 6.63, "volume_Å3_per_atom": 16.54, "magnetic_order": "ferrimagnetic", "kind_of_order_is_decided_in_this_method": true, "net_moment_μB_per_formula_unit": 0.03, "dimensions_of_bonding": 3, "is_polar": false, "nearest_neighbours_Å": {"Cr–Mn": 2.57, "Zr–Mn": 2.95}, "neighbours": {"Zr": "6 Mn (2 at 2.95 and 4 at 3.11 Å), 6 Cr (2 at 2.97 and 4 at 3.07 Å) and 4 Zr (2 at 3.16 and 2 at 3.21 Å)", "Cr": "4 Mn at 2.57 Å, 2 Cr at 2.68 Å and 6 Zr (2 at 2.97 and 4 at 3.07 Å) [icosahedron]", "Mn": "4 Cr at 2.57 Å, 2 Mn at 2.62 Å and 6 Zr (2 at 2.95 and 4 at 3.11 Å) [icosahedron]"}, "lowest_mixture_of_other_formulas": [{"formula": "ZrMn2", "space_group": "P6_3/mmc", "share_of_atoms": 0.5, "formation_energy_eV_per_atom": -0.171, "structure_is_from": "the Materials Project"}, {"formula": "Cr", "share_of_atoms": 0.333}, {"formula": "Zr", "share_of_atoms": 0.167}], "energy_above_that_mixture_meV_per_atom": 48}, "notes_on_the_results": {"notes": ["The formation energy is relative to ω-Zr (lower in r²SCAN than its usual form), antiferromagnetic bcc Cr and antiferromagnetic δ-Mn (lower in r²SCAN than its usual form).", "Another structure of this formula, one from the Materials Project in space group Amm2, lies 14 meV per atom above the crystal."]}, "run_times": {"relaxation_and_ground_state": ["The learned potential PET-OMat, first guess at the structure, which DFT may not use (6 atoms): 12 s on 4 vCPUs (AMD EPYC).", "r²SCAN single point, 2 runs (6 atoms, spin-polarised): 14 s (5×5×5 k-mesh) and 54 s (8×8×8 k-mesh, light settings) on 4 vCPUs (AMD EPYC).", "r²SCAN relaxation, 8 runs (spin-polarised): from 12 s (6 atoms, 7×7×7 k-mesh, 3 steps) to 54 s (12 atoms, 192 k-points, 7 steps) on 16 vCPUs (AMD EPYC), summing to 3.5 min.", "r²SCAN single point, 5 runs (6 atoms, 8×8×8 k-mesh, spin-polarised, light settings): 8 to 15 s each on 4 vCPUs (AMD EPYC), summing to 56 s.", "r²SCAN single point, 13 runs (spin-polarised): from 11 s to 29 s (both of those: 6 atoms, 10×10×10 k-mesh) on 16 vCPUs (AMD EPYC), summing to 3.9 min.", "r²SCAN single point with band energies (6 atoms, 10×10×10 k-mesh, bands at 371 k-points, spin-polarised): 35 s on 16 vCPUs (Intel Xeon).", "Together these used 2.3 vCPU-hours."]}}